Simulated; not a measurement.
{"formula": "TaPtGa", "space_group": "F-43m", "property": "phonon spectrum", "method": {"name": "harmonic phonons by finite displacements in r²SCAN", "program": "The DFT code for the forces and phonopy 4.13 for the interpolation, with our own scripts for the force constants and sums", "known_error": "In our tests of r²SCAN on insulators without moments, the highest optical frequency at Γ, without any longitudinal shift, was typically 1.3% from the measured one (91 crystals) and the entropy at 298 K 1.2% (62), with nine in ten within about 6 and 4%, but one soft polar mode was 30% too low."}, "notes": ["The force constants are from frozen waves at 8 distinct wavevectors, on a superlattice that is at least 17 Å across.", "The LO–TO splitting is from Born charges and ε∞ found by perturbation theory with r²SCAN.", "The optical frequencies at Γ are without the shift of the longitudinal modes.", "The sums over the modes are given whether or not the crystal survives to each temperature, and leave out anharmonicity and thermal expansion.", "An instability between the calculated wavevectors could be missed, as could a weak one to a uniform strain.", "The Debye temperature is that of a Debye spectrum with the same mean frequency, and can lie far from the usual one, which rests on the sound waves.", "The dispersion's lines are in the reciprocal axes of the conventional cell, and run from Γ up to the wave that doubles the primitive cell. A point with * is interpolated, which is least sure for the lowest branches, and can make a real mode imaginary. At ζ = 0 the longitudinal modes have their shift for that direction.", "The values leave out spin–orbit coupling.", "The remaining notes are on the crystal's structure and ground state.", "In an intermetallic compound, boride, carbide or silicide of a transition metal, the gap in r²SCAN can be too wide as well as too narrow.", "With spin–orbit coupling a gap in r²SCAN is usually too narrow, so it needn't be nearer the real one than the gap without."], "values": {"has_imaginary_modes": false, "highest_frequency_cm-1": 224, "optical_frequencies_at_gamma_cm-1": [173, 173, 173, 201, 201, 201], "highest_longitudinal_frequency_at_gamma_cm-1": 222, "frequencies_at_zone_boundary_cm-1": {"L": [84, 84, 159, 163, 163, 177, 202, 206, 206], "X": [115, 115, 130, 143, 143, 173, 216, 216, 218]}, "dispersion_cm-1": {"(ζ, 0, 0)": {"ζ = 0": [0, 0, 0, 173, 173, 178, 201, 201, 222], "ζ = 1/4*": [37, 37, 60, 173, 173, 174, 201, 201, 223], "ζ = 1/2": [71, 71, 109, 163, 168, 168, 206, 206, 224], "ζ = 3/4*": [100, 100, 132, 154, 154, 163, 212, 212, 222], "ζ = 1": [115, 115, 130, 143, 143, 173, 216, 216, 218]}, "(ζ, ζ, 0)": {"ζ = 0": [0, 0, 0, 173, 173, 178, 201, 201, 222], "ζ = 1/4*": [38, 52, 89, 169, 170, 180, 201, 203, 220], "ζ = 1/2": [76, 99, 139, 153, 161, 183, 201, 208, 218], "ζ = 3/4*": [105, 126, 135, 138, 148, 173, 212, 213, 219], "ζ = 1": [115, 115, 130, 143, 143, 173, 216, 216, 218]}, "(ζ, ζ, ζ)": {"ζ = 0": [0, 0, 0, 173, 173, 178, 201, 201, 222], "ζ = 1/8*": [27, 27, 58, 173, 173, 178, 201, 201, 220], "ζ = 1/4": [53, 53, 109, 170, 170, 177, 203, 203, 217], "ζ = 3/8*": [75, 75, 146, 166, 166, 175, 205, 205, 209], "ζ = 1/2": [84, 84, 159, 163, 163, 177, 202, 206, 206]}}, "density_of_states": {"bin_width_cm-1": 20, "percent_of_modes": [0, 1, 2, 4, 9, 7, 8, 17, 19, 1, 31, 2]}, "mean_frequency_cm-1": 159, "mean_frequency_by_element_cm-1": {"Ta": 151, "Pt": 144, "Ga": 182}, "debye_temperature_of_the_mean_frequency_K": 305, "widest_gap_cm-1": 17, "branch_groups": [{"branches": 6, "range_cm-1": [0, 183], "kinetic_energy_percent": {"Ta": 41, "Pt": 38, "Ga": 22}}, {"branches": 3, "range_cm-1": [200, 224], "kinetic_energy_percent": {"Ga": 57, "Pt": 25, "Ta": 18}}], "zero_point_energy_meV_per_atom": 29.6, "vibrational_free_energy_meV_per_atom": {"50 K": 29, "100 K": 26, "200 K": 7, "298 K": -23, "600 K": -158, "1000 K": -396}, "vibrational_entropy_J_per_K_mol_atoms": {"50 K": 2.8, "100 K": 10.8, "200 K": 24.5, "298 K": 33.7, "600 K": 50.6, "1000 K": 63.3}, "isochoric_heat_capacity_J_per_K_mol_atoms": {"50 K": 6.7, "100 K": 16.3, "200 K": 22.2, "298 K": 23.7, "600 K": 24.6, "1000 K": 24.8}, "isochoric_specific_heat_at_298_K_J_per_g_K": 0.159, "mean_on_site_force_constant_N_per_m": {"Ta": 265, "Pt": 268, "Ga": 142}, "rms_displacement_along_one_axis_at_298_K_Å": {"Ta": 0.056, "Pt": 0.058, "Ga": 0.069}, "rms_displacement_along_one_axis_at_0_K_Å": {"Ta": 0.027, "Pt": 0.027, "Ga": 0.038}}, "structure": {"cell": {"a": 6.018}, "sites": [["Ta", "4a", 0, 0, 0], ["Pt", "4c", 0.25, 0.25, 0.25], ["Ga", "4b", 0.5, 0.5, 0.5]], "relaxed_in": "r²SCAN", "starting_structure": "a calculated one from the Open Quantum Materials Database"}, "ground_state": {"method": "r²SCAN", "program": "dft", "energy_above_hull_meV_per_atom": 0, "magnetic_order": "none"}, "notes_on_the_results": {"notes": ["The zone's boundary is listed only where a wave doubles the cell. The softest mode there has 55% of its kinetic energy on Pt and 36% on Ta, and moves the atoms mostly across the wavevector. Pt moves furthest."]}, "run_times": {"this_property": ["r²SCAN single point, 8 runs: from 5 s (3 atoms, 8×8×8 k-mesh) to 22 s (6 atoms, 256 k-points) on 4 vCPUs (AMD EPYC), summing to 2.2 min.", "r²SCAN single point, 16 runs (12 atoms, 128 k-points): 12 to 16 s each on 16 vCPUs (AMD EPYC), summing to 3.5 min.", "r²SCAN DFPT permittivity and Born charges with their ground state (3 atoms, 432 k-points, 1,024-point k-mesh for the density and further k-points of its own for the field's response): 20 s on 4 vCPUs (AMD EPYC).", "phonopy, phonon spectrum and thermal properties from given force constants (3 atoms): 1 s on 4 vCPUs (AMD EPYC).", "phonopy, phonon density of states from given force constants (3 atoms): 2 s on 4 vCPUs (AMD EPYC).", "phonopy, phonon dispersion from given force constants (3 atoms): 1 s on 4 vCPUs (AMD EPYC).", "Together these used 67 vCPU-minutes."]}}